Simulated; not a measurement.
{"material": "amorphous Ti₀.₈Sc₀.₂O₁.₉ on Si", "family": "amorphous insulators on silicon, germanium and other cubic channels", "design": {"channel": "Si", "host": "Ti", "guest": "Sc", "share": 0.2, "nitrogen": 0}, "what": "band alignment of amorphous Ti₀.₈Sc₀.₂O₁.₉ and Si(001), as the mean of 10 stacks", "method": "A stack is periodic, with two abrupt interfaces on Si(001), and has no native oxide, interlayer or hydrogen. No fixed charge is added. The insulator has just enough extra anions to take the electrons of the faces' cut bonds. The insulator was melted and quenched between the faces by the learned potential PET-MAD, with every mass set to 25 u, under restraints that keep the channel whole, its back bonds free of anions, the anions apart and the film unpolarised. Then r²SCAN relaxed it for up to about eight steps at one k-point, with the channel's inner planes held, and lined up the two sides by the potentials at their atoms. The insulator's edges are medians over 6 cells of the glass alone, which PET-MAD quenched and r²SCAN relaxed. They are from PBE0 with 1/ε∞ of exact exchange, in one snapshot of PET-MAD's zero-point and 300 K vibrations. The channel's edges are HSE06's at r²SCAN's lattice, with the valence edge raised as spin–orbit coupling raises r²SCAN's. The code is our DFT code, but for the channel's lattice and spin–orbit shift and the glass's ε∞, which are VASP's. VASP is version 6.6.1, in our patched build r9 for the channel, and our patched build r10 for the permittivity. Stacks and cells of the glass are tested by their structures, with limits of our own, and those that fail are left out of the means. A stack fails if no chain of bonds leads through its insulator, if it holds a molecule of N₂, or if it partly crystallised. A cell of the glass fails for either of the last two reasons, and also counts as partly crystallised if neighbouring cations' bond-order vectors q₆ overlap by over 0.5 on average. One with a bond between two anions is also run in r²SCAN on 2×2×2 k-points, and fails unless it has a gap of at least 0.5 eV there. Any that fail several tests are counted under only one. The method's own check against measurements was made without these tests. In 5 of the 6 cells of the glass that count, the conduction edge passes over a different number of empty levels in the snapshot than at rest, so its shift with the vibrations is partly a change of level. PET-MAD gives forces in two ways, as the gradient of its energy and by a quicker direct prediction, which needn't agree with it. The glass alone was quenched with the gradient. The stacks, and the glasses in the method's own check against measurements, were quenched with the direct forces. On average, the middles of the stacks' films are 94% as dense as the glass. The optical permittivity is from r²SCAN in VASP.", "check_against_measurements": {"summary": "This method failed its check, against internal photoemission from one group on 12 channels and photoemission from seven groups on silicon. Between channels, a change in the insulator's conduction edge over the channel's valence edge was 0.68 eV off (root mean square), where 0.5 was allowed and predicting no change gives 0.70. A change of insulator was 0.69 eV off for electrons, against 0.64, and 0.87 for holes, against 0.92. Without silica, both were about twice as far off as predicting no change. Against internal photoemission, the conduction edges of insulators other than silica lay 0.5 eV too low on silicon, on average, and 0.5 eV too high on germanium. Barriers for holes were 0.7 eV too high on average, and Al₂O₃'s and HfO₂'s on silicon 0.9 to 2.3 eV too high. Nine of the alloy channels weren't compared, SiGe among them. The channel's gap, which the barrier for electrons subtracts, is unchecked, as are the density, the permittivity and the bonds.", "properties": {}}, "caveats": ["The potential feels no long-range field, and it sets where the ions near the interface end up, and so the interface's dipole. Melting eight pairs again in r²SCAN moved their mean barriers by up to 0.7 eV, and the standard errors leave that out.", "A stack has a gap if r²SCAN gives it over 0.3 eV at its one k-point. The others are averaged in, and the mean is unsound if they are the majority.", "By our own rule, a cell is partly crystallised if its cations' strongest Bragg peak is over half a perfect crystal's. Glassy ones have 0.15 to 0.4 of it, and some lie between.", "The hybrid's gaps of these glasses can miss those of real films by about 2 eV either way. Silica's is 9.9 eV against a measured 8.9 (Afanas'ev and Stesmans, 2000)."], "against_photoemission": "This very pair wasn't compared. In the check's TiO₂ on Si, the barrier for holes is 1.13 eV above one group's measured value. This design may miss by another amount.", "percent_of_stacks_with_a_gap": 10.0, "channel_gap_ev": 1.117, "values": {"electron_barrier_ev": null, "hole_barrier_ev": null, "insulator_gap_ev": 4.851, "density_g_cm3": 3.449, "optical_permittivity": 4.668}, "standard_errors_of_sampling": {"electron_barrier_ev": 0.077, "hole_barrier_ev": 0.07, "insulator_gap_ev": 0.046, "density_g_cm3": 0.011, "optical_permittivity": 0.018}, "standard_deviation_between_stacks_ev": 0.217, "with_the_glass_edges_from": {"r2scan": {"electron_barrier_ev": null, "hole_barrier_ev": null}, "hse06": {"electron_barrier_ev": null, "hole_barrier_ev": null}, "dielectric_dependent_pbe0_at_rest": {"electron_barrier_ev": null, "hole_barrier_ev": null}}, "tests_of_the_structures": {"stacks": {"calculated": 10, "passed": 10}, "cells_of_the_glass": {"calculated": 6, "passed": 6}}, "definitions": "The barrier for holes is the channel's valence edge less the insulator's, and that for electrons is the insulator's conduction edge less the channel's. By our own rule, the glass's valence edge passes over one filled level for every 20 anions, which in oxides usually puts it 0.2 to 0.7 eV under the highest, and with nitrogen can put it further. Its conduction edge passes over up to as many empty levels that are spread over fewer than ten atoms.", "notes_on_the_results": {"why_null": "Most of this design's stacks have no gap, so charge can cross their interfaces and pin the line-up. The mean barriers are left null, as are those of each stack with no gap."}, "run_times": ["r²SCAN and HSE06 on the channel's crystal in our DFT code (8 atoms): 26 s on 16 vCPUs (Intel Xeon).", "melt and quench of the insulator on the channel with PET-MAD, 10 runs (220 atoms): 549 to 1,225 s each on 16 vCPUs (AMD EPYC, Intel Xeon).", "r²SCAN relaxation of the stack in our DFT code, 10 runs (220 atoms): 139 to 567 s each on 16 vCPUs (AMD EPYC, Intel Xeon).", "melt, quench and vibrations of the glass with PET-MAD, on its energy's gradient, 6 runs (116 atoms): 4,211 to 4,891 s each on 4 vCPUs (AMD EPYC).", "r²SCAN relaxation of the glass in our DFT code, 6 runs (116 atoms): 177 to 601 s each on 16 vCPUs (AMD EPYC, Intel Xeon).", "levels of the glass in our DFT code, once with HSE06 and twice with dielectric-dependent PBE0, 6 runs (116 atoms): 321 to 1,067 s each on 16 vCPUs (AMD EPYC, Intel Xeon)."]}